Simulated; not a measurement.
{"formula": "Mg4Au5Sb", "space_group": "P4/mmm", "property": "optical response and colour of a metal", "method": {"name": "r²SCAN", "program": "dft", "known_error": "In our tests on 21 metals, its reflectance near 633 nm missed the measured one by 4 percentage points in the median, but by 19 to 28 in copper, TiN and AuAl₂, and in an earlier test by 38 in VN."}, "notes": ["The spectrum is that of independent particles, without local fields or spin–orbit coupling. The free electrons' damping isn't calculated, but taken as 0.1 eV. The transitions between bands are smeared by 0.1 eV, and their lifetimes, which would smooth peaks and dips, are left out.", "A reflectance is a flat surface's at normal incidence, and the colour is that of its mirror reflection in daylight. They and ε are means over polarisations. The film is free-standing and has that mean ε, and the sunlight is AM1.5G. The sphere is far smaller than the wavelength, and a value for a range is a mean over photon energy.", "r²SCAN puts the filled d bands of Au too high, so any transitions from them begin too low, in a true metal by some tenths of an eV.", "The lowest plasmon is taken as the first energy at which ε₁ rises through zero with an ε₂ under 2, or under 5 if that zero is sharp. The strongest peak of energy loss can lie far higher. Over 8 eV ε₁ often grazes zero, so the plasmon can be many eV wide, and another zero could have counted. Its energy hasn't been tested against measurement."], "values": {"unscreened_plasma_energy_of_free_electrons_eV": 6.36, "least_unscreened_plasma_energy_over_polarisations_eV": 5.15, "polarisation_of_plasmon_and_onset": "across c", "lowest_plasmon_eV": 9.49, "interband_onset_eV": null, "reflectance_percent": {"450 nm": 77, "550 nm": 78, "633 nm": 80, "650 nm": 80}, "permittivity_at_633_nm": {"ε1": -24, "ε2": 18}, "interband_ε2": {"0.5 eV": 129, "0.75 eV": 99, "1 eV": 70, "1.25 eV": 39, "1.5 eV": 32, "2 eV": 17, "3 eV": 5.8, "5 eV": 3.4}, "plasmonic_quality_−ε1/ε2_at_633_nm": 1.3, "colour_CIELAB": {"L*": 91, "a*": 0, "b*": 1, "C*": 1}, "sunlight_absorbed_by_an_opaque_piece_percent": 19, "daylight_through_a_10_nm_film_percent": 21, "width_of_hyperbolic_range_eV": 0.0, "absorption_of_a_small_sphere_in_water_um2_per_um3": {"400 to 700 nm": 11, "700 to 1350 nm": 1.9}, "mean_interband_ε2_from_800_to_2500_nm": 70}, "structure": {"cell": {"a": 3.324, "c": 16.742}, "sites": [["Mg", "2g", 0, 0, 0.0958], ["Mg", "2g", 0, 0, 0.2873], ["Au", "1c", 0.5, 0.5, 0], ["Au", "2h", 0.5, 0.5, 0.1925], ["Au", "2h", 0.5, 0.5, 0.3769], ["Sb", "1b", 0, 0, 0.5]], "relaxed_in": "r²SCAN", "starting_structure": "a calculated one from the Alexandria database"}, "ground_state": {"method": "r²SCAN", "program": "dft", "energy_above_hull_meV_per_atom": 88, "magnetic_order": "none"}, "notes_on_the_results": {"notes": ["The free electrons' plasma energy is 6.36 eV (6.9 across c and 5.2 along c). The plasmon is given for light polarised across c, where the crystal conducts best. With the transitions between bands, the lowest plasmon lies at 9.49 eV, where that polarisation's ε₁ rises through zero and ε₂, with the free electrons' part, is 1.7.", "For light polarised across c, the ε₂ of the transitions between bands is already over 1 at 0.3 eV, the lowest energy that is looked at, so no onset is given. A clear window, in which it stays under 1 just above the plasmon, is looked for only where the plasmon lies under 5 eV.", "The absorption of a small sphere of it in water has no strong, clear peak between 0.5 and 5 eV, but rises to 134 μm² per μm³ by 5 eV. The sphere's plasmon needs ε₁ near −3.5 and a small ε₂."]}, "run_times": {"this_property": ["r²SCAN single point with independent-particle optics (10 atoms, 324 k-points, 162-point k-mesh for the optics, 132 bands, k·p interpolation between the k-points): 74 s on 4 vCPUs (AMD EPYC)."]}}